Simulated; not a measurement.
{"material": "amorphous SiO₂/largely crystalline HfO₂ with an oxide layer of 50% Ba and 50% La", "family": "dipole layers between amorphous silica and largely crystalline hafnia", "design": {"dopant": "Ba", "codopant": "La", "share": 50}, "added_cations_1e14_per_cm2": {"Ba": 3.63, "La": 3.63}, "method": "Learned potentials made this structure. NEP89 quenched the two films, and PET-MAD relaxed them, and then, with every mass set to 25 u, melted the middle of the stack at 5000 K, held it at 3200 K for 4.5 ps, cooled it to 1400 K in 9 ps and then to 100 K, and relaxed it. r²SCAN at 500 eV (PAW, Γ point, dipole correction) then relaxed it for up to 12 steps, towards 0.12 eV/Å. Atoms tagged 0 stayed where the potentials put them, and those tagged 2 moved as one body. The undoped stacks' and crystalline oxides' values were calculated beforehand in the DFT code, with the same PAW files. A threshold shift is the vacuum step of a blank, which is the same stack with a layer of HfO₂, less this stack's.", "check_against_measurements": "This method missed its check: for six elements, differences between mean shifts were 0.32 V off, where 0.25 was allowed and predicting no change gives 0.44. That supports a large change's direction, and not its size. The other quantities are unchecked. No measured shift was compared for Ba.", "limits": "There is no silicon channel, gate metal or fixed charge, and the layer was put at the interface by hand. The potentials have no explicit long-range electrostatics. PET-MAD's energies favour large dipoles more than r²SCAN's do, so it probably exaggerates differences between layers. The slab's free faces can set its gap. The melt's height is fixed by an assumed volume for each oxide, which the added thickness mostly repeats.", "note": "This is one small glass. Its step scatters from glass to glass by 0.6 to 1.2 V, depending on the layer, so only the mean of many is a prediction. A state's shares are as the DFT code divides it among the atoms, and another division would give other shares.", "zero_of_the_shifts": "The blank only adds HfO₂ to HfO₂, which should shift nothing, yet its vacuum step lies 0.26 ± 0.05 V from that of the stack with no layer, for an unknown cause. So the zero of these shifts is unsure by about that much, and those from the blank were mostly more negative than the measured ones.", "threshold_shift_of_all_cells_V": {"mean": -1.017, "standard_error": 0.071, "cells": 128, "mean_from_the_stack_with_no_layer": -0.752}, "r2SCAN": {"vacuum_step_hafnia_less_silica_eV": 0.565, "slab_gap_eV": 3.334, "highest_filled_state_shares": {"O": 0.95, "Si": 0.0, "Hf": 0.04, "Ba": 0.0, "La": 0.0}, "lowest_empty_state_shares": {"O": 0.66, "Si": 0.28, "Hf": 0.0, "Ba": 0.03, "La": 0.03}, "threshold_shift_V": -1.934, "largest_force_left_eV_per_angstrom": 0.231, "dopants": {"Ba": {"effective_coordination_number": 5.46, "oxygen_bond_angstrom": 2.728, "share_of_its_oxygens_on_Si": 0.61, "share_of_its_oxygens_on_Hf": 0.56}, "La": {"effective_coordination_number": 5.42, "oxygen_bond_angstrom": 2.431, "share_of_its_oxygens_on_Si": 0.52, "share_of_its_oxygens_on_Hf": 0.52}}, "Si_O_Si_bridges": 40, "oxygens_on_one_Si": 16, "O_O_bonds": 0}, "structure_from_the_learned_potentials": {"cell_angstrom": [10.5, 10.5, 30.0], "elements": "O O Si O O O O Si Si O O Si O O O Si O O Si Si Si O O Si O O O Si O O Si Si O O O O O Si Si O O O Si Si O O Si O O Si O O O O O O O O O Si O Si Si O O O O Si Si O O Si Hf O O O Hf Hf O O O Hf O Hf O Hf Hf O O Hf Hf O O O O Hf O O O O Hf Hf O Hf Hf O O O O O O O O O Hf Hf Hf Hf O O O O O Hf O O Hf O O O O Hf O O O Hf Hf O O O Hf O O O O O O Ba La O La Ba O O Ba O La O O La O Ba", "tags": "100010111010110001101101111100110011101101010001000101011110010100001000112212121111212222222122211212122112112211121222122111111112122211221221111111111111111111", "positions_angstrom": [[1.668, 6.024, 17.014], [0.514, 7.755, 8.233], [7.578, 5.099, 6.272], [5.448, 2.96, 7.626], [8.448, 10.09, 13.725], [6.96, 9.418, 6.054], [7.338, 2.526, 17.032], [1.474, 7.463, 16.312], [2.52, 0.615, 9.639], [1.35, 4.02, 5.687], [9.978, 0.619, 11.645], [0.034, 3.964, 6.672], [1.166, 1.562, 9.885], [4.007, 9.077, 12.892], [3.249, 5.728, 5.917], [6.077, 6.374, 8.525], [7.47, 6.648, 5.698], [10.151, 6.249, 10.236], [10.052, 1.45, 10.216], [3.808, 7.034, 6.682], [7.483, 2.703, 11.238], [6.641, 4.072, 11.588], [5.039, 7.69, 5.853], [8.476, 0.249, 12.303], [10.127, 7.674, 12.675], [7.702, 10.18, 10.974], [9.006, 2.734, 10.529], [5.387, 4.858, 10.829], [6.71, 7.757, 7.958], [0.316, 5.029, 7.863], [6.489, 0.234, 10.006], [3.989, 9.294, 11.33], [4.504, 6.445, 8.056], [2.979, 3.756, 7.758], [1.694, 6.356, 12.008], [2.858, 10.5, 11.103], [7.817, 1.824, 12.6], [4.164, 3.02, 8.583], [0.018, 6.332, 11.851], [5.752, 3.894, 18.488], [4.05, 3.232, 5.435], [2.1, 5.997, 9.493], [5.555, 2.891, 6.019], [6.36, 3.874, 16.952], [9.461, 0.794, 8.866], [3.743, 1.508, 8.991], [9.966, 0.881, 7.336], [5.255, 9.8, 10.448], [0.534, 10.145, 7.023], [2.902, 4.169, 6.167], [2.411, 9.718, 8.763], [6.139, 6.098, 10.1], [6.595, 4.036, 5.507], [6.412, 1.812, 10.426], [0.008, 2.388, 7.059], [9.858, 5.146, 12.716], [3.944, 0.44, 15.211], [4.098, 5.54, 11.574], [3.424, 7.919, 10.64], [0.559, 6.25, 8.874], [9.084, 4.483, 6.106], [2.598, 1.337, 15.058], [1.488, 8.949, 7.677], [4.615, 3.833, 9.878], [8.576, 0.774, 6.526], [6.12, 1.372, 5.844], [6.996, 5.216, 7.807], [7.029, 0.372, 6.78], [2.867, 6.423, 10.872], [2.605, 8.134, 6.791], [6.599, 0.377, 8.405], [6.583, 7.89, 6.334], [9.743, 0.322, 20.458], [3.088, 9.059, 20.941], [6.585, 5.567, 24.557], [1.666, 0.319, 22.751], [7.137, 9.08, 19.01], [2.777, 9.066, 23.033], [5.879, 0.331, 18.752], [9.442, 3.818, 22.553], [8.431, 0.399, 18.891], [1.766, 5.671, 19.116], [9.764, 4.657, 15.464], [9.74, 3.818, 20.483], [4.142, 2.069, 24.522], [1.774, 9.013, 19.312], [0.19, 0.316, 24.138], [4.196, 0.32, 22.557], [9.391, 2.069, 24.513], [2.78, 2.069, 23.042], [8.027, 5.567, 23.029], [9.39, 5.572, 24.509], [6.586, 9.062, 24.558], [3.114, 2.08, 20.825], [1.334, 2.067, 24.565], [5.441, 0.314, 24.142], [4.193, 3.816, 22.558], [0.559, 7.374, 18.986], [0.268, 2.106, 20.452], [6.912, 3.815, 22.75], [4.5, 7.334, 20.431], [5.44, 7.314, 24.136], [0.282, 4.076, 18.485], [5.44, 3.815, 24.143], [8.028, 2.066, 23.035], [8.287, 5.609, 20.873], [0.018, 7.776, 15.571], [1.663, 3.817, 22.752], [2.389, 2.242, 16.396], [8.311, 9.087, 20.805], [9.44, 7.316, 22.546], [6.913, 0.316, 22.748], [1.727, 8.834, 17.149], [5.587, 5.53, 20.522], [7.081, 1.971, 19.199], [0.188, 3.817, 24.141], [7.096, 5.714, 19.153], [2.777, 5.569, 23.036], [1.332, 5.57, 24.559], [9.444, 0.321, 22.55], [8.382, 7.304, 18.915], [4.191, 7.314, 22.552], [6.585, 2.063, 24.562], [4.46, 0.317, 20.394], [7.529, 9.3, 16.974], [8.256, 2.016, 20.908], [9.312, 3.684, 17.127], [5.576, 2.165, 20.5], [9.907, 1.951, 16.486], [3.045, 5.582, 20.895], [0.353, 5.506, 20.644], [0.188, 7.316, 24.133], [5.866, 7.352, 18.718], [1.659, 7.317, 22.741], [4.143, 9.065, 24.508], [8.027, 9.066, 23.028], [4.31, 3.845, 20.389], [3.061, 4.08, 18.817], [6.911, 7.316, 22.74], [1.334, 9.064, 24.558], [9.698, 7.336, 20.471], [9.392, 9.068, 24.503], [4.141, 5.57, 24.513], [0.353, 9.094, 20.819], [8.304, 3.794, 19.041], [3.138, 7.348, 18.959], [2.59, 7.493, 15.1], [3.131, 4.589, 15.321], [1.699, 8.929, 13.517], [5.6, 9.078, 20.537], [1.84, 2.032, 18.59], [0.019, 2.715, 13.801], [5.462, 3.754, 15.663], [2.54, 2.473, 13.882], [4.366, 8.962, 16.844], [0.457, 0.027, 18.735], [9.736, 10.108, 16.731], [1.29, 0.317, 14.761], [3.213, 0.016, 18.837], [8.98, 6.495, 14.536], [7.434, 5.136, 16.993], [6.33, 1.095, 14.979]]}, "structure_after_r2SCAN": {"cell_angstrom": [10.5, 10.5, 30.0], "elements": "O O Si O O O O Si Si O O Si O O O Si O O Si Si Si O O Si O O O Si O O Si Si O O O O O Si Si O O O Si Si O O Si O O Si O O O O O O O O O Si O Si Si O O O O Si Si O O Si Hf O O O Hf Hf O O O Hf O Hf O Hf Hf O O Hf Hf O O O O Hf O O O O Hf Hf O Hf Hf O O O O O O O O O Hf Hf Hf Hf O O O O O Hf O O Hf O O O O Hf O O O Hf Hf O O O Hf O O O O O O Ba La O La Ba O O Ba O La O O La O Ba", "tags": "100010111010110001101101111100110011101101010001000101011110010100001000112212121111212222222122211212122112112211121222122111111112122211221221111111111111111111", "positions_angstrom": [[1.494, 6.736, 16.708], [0.514, 7.755, 8.233], [7.578, 5.099, 6.272], [5.448, 2.96, 7.626], [8.399, 9.96, 13.638], [6.96, 9.418, 6.054], [7.077, 3.367, 16.655], [1.238, 8.158, 16.01], [2.524, 0.614, 9.64], [1.35, 4.02, 5.687], [9.948, 0.636, 11.637], [0.034, 3.964, 6.672], [1.157, 1.54, 9.879], [4.212, 9.228, 12.902], [3.249, 5.728, 5.917], [6.077, 6.374, 8.525], [7.47, 6.648, 5.698], [10.093, 6.344, 10.158], [10.037, 1.454, 10.221], [3.808, 7.034, 6.682], [7.413, 2.664, 11.226], [6.576, 4.033, 11.583], [5.039, 7.69, 5.853], [8.45, 0.235, 12.285], [10.396, 8.21, 12.274], [7.687, 10.17, 10.942], [8.945, 2.725, 10.514], [5.333, 4.863, 10.85], [6.71, 7.757, 7.958], [0.316, 5.029, 7.863], [6.46, 0.196, 9.996], [4.046, 9.279, 11.355], [4.504, 6.445, 8.056], [2.979, 3.756, 7.758], [1.535, 6.215, 12.0], [2.905, 10.51, 11.097], [7.774, 1.797, 12.589], [4.164, 3.02, 8.583], [-0.064, 6.702, 11.744], [5.559, 4.805, 18.108], [4.05, 3.232, 5.435], [2.09, 6.016, 9.503], [5.555, 2.891, 6.019], [6.128, 4.736, 16.56], [9.461, 0.794, 8.866], [3.743, 1.508, 8.991], [9.966, 0.881, 7.336], [5.233, 9.714, 10.328], [0.534, 10.145, 7.023], [2.902, 4.169, 6.167], [2.411, 9.718, 8.763], [6.103, 6.088, 10.1], [6.595, 4.036, 5.507], [6.331, 1.768, 10.436], [0.008, 2.388, 7.059], [9.387, 5.842, 12.59], [3.504, 0.934, 14.685], [4.044, 5.542, 11.593], [3.321, 7.92, 10.789], [0.559, 6.25, 8.874], [9.084, 4.483, 6.106], [2.262, 1.988, 14.68], [1.488, 8.949, 7.677], [4.585, 3.852, 9.867], [8.576, 0.774, 6.526], [6.12, 1.372, 5.844], [6.996, 5.216, 7.807], [7.029, 0.372, 6.78], [2.768, 6.406, 10.946], [2.605, 8.134, 6.791], [6.599, 0.377, 8.405], [6.583, 7.89, 6.334], [9.555, 1.132, 20.076], [2.916, 9.878, 20.556], [6.413, 6.399, 24.173], [1.494, 1.151, 22.367], [6.927, 9.924, 18.632], [2.605, 9.898, 22.649], [5.675, 1.191, 18.346], [9.271, 4.649, 22.169], [8.233, 1.214, 18.498], [1.584, 6.455, 18.783], [9.651, 5.464, 15.207], [9.549, 4.622, 20.104], [3.971, 2.901, 24.138], [1.599, 9.82, 18.937], [0.019, 1.147, 23.754], [4.024, 1.151, 22.173], [9.22, 2.9, 24.129], [2.608, 2.9, 22.658], [7.855, 6.398, 22.646], [9.218, 6.403, 24.125], [6.414, 9.894, 24.174], [2.946, 2.89, 20.431], [1.162, 2.899, 24.181], [5.27, 1.145, 23.758], [4.021, 4.648, 22.174], [0.378, 8.171, 18.619], [0.083, 2.905, 20.087], [6.74, 4.646, 22.366], [4.321, 8.161, 20.064], [5.268, 8.146, 23.752], [0.086, 4.83, 18.132], [5.269, 4.647, 23.759], [7.857, 2.898, 22.651], [8.107, 6.448, 20.476], [-0.228, 8.495, 15.357], [1.491, 4.649, 22.368], [2.227, 2.912, 16.007], [8.128, 9.919, 20.417], [9.269, 8.147, 22.162], [6.741, 1.147, 22.364], [1.561, 9.562, 16.774], [5.42, 6.369, 20.162], [6.897, 2.803, 18.821], [0.016, 4.648, 23.757], [6.904, 6.541, 18.782], [2.605, 6.4, 22.652], [1.161, 6.401, 24.175], [9.273, 1.152, 22.167], [8.188, 8.154, 18.515], [4.019, 8.146, 22.168], [6.414, 2.895, 24.178], [4.266, 1.153, 19.998], [7.214, 10.161, 16.564], [8.078, 2.843, 20.515], [9.11, 4.463, 16.776], [5.402, 3.011, 20.109], [9.609, 2.722, 16.058], [2.878, 6.418, 20.518], [0.163, 6.311, 20.28], [0.016, 8.148, 23.749], [5.667, 8.175, 18.332], [1.488, 8.149, 22.357], [3.971, 9.896, 24.124], [7.855, 9.897, 22.644], [4.145, 4.681, 20.017], [2.877, 4.876, 18.469], [6.739, 8.148, 22.356], [1.163, 9.895, 24.174], [9.507, 8.16, 20.086], [9.22, 9.899, 24.119], [3.969, 6.401, 24.129], [0.176, 9.913, 20.438], [8.091, 4.628, 18.663], [2.962, 8.15, 18.587], [2.325, 8.121, 14.768], [2.81, 5.268, 14.878], [1.642, 9.698, 13.294], [5.423, 9.919, 20.135], [1.672, 2.833, 18.26], [-0.317, 3.458, 13.526], [5.191, 4.628, 15.299], [2.165, 3.061, 13.457], [4.149, 9.434, 16.443], [0.272, 0.824, 18.343], [9.595, 10.86, 16.36], [0.879, 1.022, 14.504], [3.029, 0.806, 18.445], [8.684, 7.314, 14.322], [7.246, 5.966, 16.562], [6.041, 1.577, 15.035]]}, "run_times": ["melt and quench of 2 cells with the learned potential PET-MAD, 64 runs (162 atoms): 1,986 to 5,332 s each on 4 vCPUs (AMD EPYC, Intel Xeon).", "r²SCAN relaxation, 128 runs (162 atoms): 138 to 1,000 s each on 16 vCPUs (AMD EPYC, Intel Xeon).", "HSE06 single point, 4 runs (162 atoms): 457 to 751 s each on 16 vCPUs (AMD EPYC)."]}